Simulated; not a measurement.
{"formula": "Ba2Au3InSn4", "space_group": "P-4m2", "property": "Mössbauer parameters", "of": {"nucleus": "197Au"}, "method": {"name": "r²SCAN", "program": "dft", "known_error": "Those of linear gold(I) were 11 to 38% too small, and those of square-planar gold(III) up to 1.9 mm/s off, most of all where the measured one is near zero."}, "notes": ["Spin–orbit coupling is left out, which can move the gradients at and beside Au, In and Sn. In our tests it moved some heavy elements' by next to nothing, and Bi's in Bi₂Se₃ by over half.", "The line was fitted to shifts from −1.47 to +2.45 mm/s, so one outside that range may be further off."], "caution": "Some of these results are doubtful; see the notes after them.", "values": {"sites": {"Au1": {"isomer_shift_mm_per_s": null, "quadrupole_splitting_mm_per_s": -1.34, "Vzz_1e21_V_per_m2": -12.6, "asymmetry": 0, "Vzz_axis": "along c"}, "Au2": {"isomer_shift_mm_per_s": null, "quadrupole_splitting_mm_per_s": -0.64, "Vzz_1e21_V_per_m2": -6.07, "asymmetry": 0.07, "Vzz_axis": "along c (towards a neighbouring Sn)"}}}, "structure": {"cell": {"a": 4.816, "c": 11.661}, "sites": [["Ba", "2g", 0, 0.5, 0.2515], ["Au", "1a", 0, 0, 0], ["Au", "2g", 0, 0.5, 0.6272], ["In", "1b", 0.5, 0.5, 0], ["Sn", "1c", 0.5, 0.5, 0.5], ["Sn", "1d", 0, 0, 0.5], ["Sn", "2g", 0, 0.5, 0.8614]], "relaxed_in": "r²SCAN", "starting_structure": "a calculated one from the Alexandria database"}, "ground_state": {"method": "r²SCAN", "program": "dft", "energy_above_hull_meV_per_atom": 3, "magnetic_order": "none"}, "notes_on_the_results": {"notes": ["The parameters are for atoms at rest. Velocities are for the γ ray of 77.3 keV. The splitting has the sign of eQVzz, for the ground level's tabulated quadrupole moment Q of +547 mb (Stone, IAEA, INDC(NDS)-0833, 2021). A site's number counts its element's sites in the structure's order.", "At Au1 the isomer shift comes out as +2.35 mm/s.", "At Au2 the isomer shift comes out as +3.19 mm/s.", "At Au2, a coarser mesh of k-points changes the quadrupole splitting by 0.05 mm/s.", "By Löwdin's projections in the DFT code, Au1's d orbitals hold 9.68 electrons, and dxy + dx²−y² − (dxz + dyz)/2 − dz² is +0.01, with z along the axis of Vzz; Au2's d orbitals hold 9.62 electrons, and dxy + dx²−y² − (dxz + dyz)/2 − dz² is −0.01, with z along the axis of Vzz. These counts move charge from anions to cations, so they compare only between sites with like neighbours, and to about 0.03 electron. A positive imbalance makes Vzz more positive, but uneven p orbitals, which aren't counted, often outweigh it.", "The isomer shift is against a source in Pt, from the density at the nucleus by a straight line that is fitted to the measured shifts of 12 sites. It misses those by nearly a fifth of their range, so the shift isn't given as a value."]}, "run_times": {"this_property": ["r²SCAN single point with electric field gradients (10 atoms, 1,440 k-points): 2.5 min on 4 vCPUs (Intel Xeon).", "r²SCAN single point with electric field gradients on a coarser k-mesh as a check (10 atoms, 726 k-points): 74 s on 4 vCPUs (Intel Xeon).", "r²SCAN single point (10 atoms, 300 k-points): 47 s on 4 vCPUs (AMD EPYC).", "Together these used 18 vCPU-minutes."]}}